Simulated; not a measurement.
{"material": "amorphous SiO₂/largely crystalline HfO₂ with an oxide layer of 75% Ce and 25% Ga", "family": "dipole layers between amorphous silica and largely crystalline hafnia", "design": {"dopant": "Ce", "codopant": "Ga", "share": 25}, "added_cations_1e14_per_cm2": {"Ce": 5.44, "Ga": 1.81}, "method": "Learned potentials made this structure. NEP89 quenched the two films, and PET-MAD relaxed them, and then, with every mass set to 25 u, melted the middle of the stack at 5000 K, held it at 3200 K for 4.5 ps, cooled it to 1400 K in 9 ps and then to 100 K, and relaxed it. r²SCAN at 500 eV (PAW, Γ point, dipole correction) then relaxed it for up to 12 steps, towards 0.12 eV/Å. Atoms tagged 0 stayed where the potentials put them, and those tagged 2 moved as one body. The undoped stacks' and crystalline oxides' values were calculated beforehand in the DFT code, with the same PAW files. A threshold shift is the vacuum step of a blank, which is the same stack with a layer of HfO₂, less this stack's.", "check_against_measurements": "This method missed its check: for six elements, differences between mean shifts were 0.32 V off, where 0.25 was allowed and predicting no change gives 0.44. That supports a large change's direction, and not its size. The other quantities are unchecked. No measured shift was compared for Ce. No measured shift was compared for Ga.", "limits": "There is no silicon channel, gate metal or fixed charge, and the layer was put at the interface by hand. The potentials have no explicit long-range electrostatics. PET-MAD's energies favour large dipoles more than r²SCAN's do, so it probably exaggerates differences between layers. The slab's free faces can set its gap. The melt's height is fixed by an assumed volume for each oxide, which the added thickness mostly repeats.", "note": "This is one small glass. Its step scatters from glass to glass by 0.6 to 1.2 V, depending on the layer, so only the mean of many is a prediction. A state's shares are as the DFT code divides it among the atoms, and another division would give other shares.", "zero_of_the_shifts": "The blank only adds HfO₂ to HfO₂, which should shift nothing, yet its vacuum step lies 0.26 ± 0.05 V from that of the stack with no layer, for an unknown cause. So the zero of these shifts is unsure by about that much, and those from the blank were mostly more negative than the measured ones.", "threshold_shift_of_all_cells_V": {"mean": -0.463, "standard_error": 0.065, "cells": 123, "mean_from_the_stack_with_no_layer": -0.201}, "r2SCAN": {"vacuum_step_hafnia_less_silica_eV": -1.216, "slab_gap_eV": 1.55, "highest_filled_state_shares": {"O": 0.95, "Si": 0.0, "Hf": 0.05, "Ce": 0.0, "Ga": 0.0}, "lowest_empty_state_shares": {"O": 0.03, "Si": 0.0, "Hf": 0.0, "Ce": 0.97, "Ga": 0.0}, "threshold_shift_V": -0.424, "largest_force_left_eV_per_angstrom": 1.014, "dopants": {"Ce": {"effective_coordination_number": 4.63, "oxygen_bond_angstrom": 2.206, "share_of_its_oxygens_on_Si": 0.52, "share_of_its_oxygens_on_Hf": 0.33}, "Ga": {"effective_coordination_number": 4.35, "oxygen_bond_angstrom": 1.866, "share_of_its_oxygens_on_Si": 0.56, "share_of_its_oxygens_on_Hf": 0.33}}, "Si_O_Si_bridges": 39, "oxygens_on_one_Si": 18, "O_O_bonds": 0}, "HSE06_on_that_structure": {"vacuum_step_hafnia_less_silica_eV": -1.276, "slab_gap_eV": 3.05}, "structure_from_the_learned_potentials": {"cell_angstrom": [10.5, 10.5, 29.0], "elements": "O O Si O Si O Si O O O O Si O Si O O Si O O O O O O Si O O O O Si O O O Si Si Si O O Si O O Si O Si O O Si Si O O Si O Si Si O Si Si O O O O O O O O O O O Si O O Si Si O O Hf Hf O O O Hf Hf O O O O Hf Hf O Hf O Hf Hf O O O O O O O Hf Hf O O O O O O O O O Hf Hf O O O Hf Hf O O Hf O Hf O O O O Hf O Hf Hf O Hf Hf O O O O O Hf O Hf O O O O Ce O O O O O O Ce O Ce O O O O Ce Ce O Ga O Ce O Ga", "tags": "00001100111011010101000000110000100001011011001110101111010001100100101011122122111212212221211121221111211112211212122221222111222112221212122111111111111111111111111", "positions_angstrom": [[2.664, 7.051, 7.404], [5.564, 3.476, 7.876], [6.219, 0.589, 6.905], [2.446, 10.055, 8.815], [5.7, 3.682, 11.293], [6.095, 0.088, 13.047], [6.163, 3.412, 6.375], [1.375, 8.033, 5.371], [6.377, 0.206, 10.374], [6.909, 6.798, 9.977], [8.841, 10.264, 12.177], [8.824, 4.387, 7.193], [0.254, 5.51, 14.153], [4.504, 8.538, 16.193], [7.292, 1.156, 8.018], [0.252, 9.316, 14.29], [5.41, 6.345, 5.882], [4.202, 6.981, 9.794], [6.736, 7.254, 5.572], [0.18, 10.043, 10.101], [0.376, 8.959, 7.623], [8.032, 5.595, 7.873], [9.531, 3.603, 8.433], [0.558, 3.048, 8.455], [3.46, 4.846, 8.454], [6.916, 9.828, 6.171], [5.772, 8.006, 15.314], [4.564, 7.838, 17.697], [0.179, 8.973, 6.024], [4.008, 6.889, 5.187], [3.392, 2.081, 8.476], [5.607, 4.732, 5.558], [0.719, 0.285, 14.906], [7.649, 8.38, 6.363], [3.836, 6.4, 8.331], [9.908, 4.815, 6.052], [5.872, 1.86, 5.908], [9.787, 0.498, 11.071], [5.21, 6.528, 7.48], [1.35, 7.799, 9.848], [7.39, 8.234, 15.459], [7.77, 8.082, 7.973], [5.525, 6.876, 10.764], [9.439, 6.969, 9.739], [9.162, 8.438, 5.725], [3.307, 0.58, 7.853], [8.076, 6.832, 8.916], [0.367, 1.38, 11.887], [10.157, 5.292, 18.192], [0.934, 4.253, 5.947], [4.0, 0.059, 11.489], [4.21, 3.451, 8.739], [7.251, 1.412, 9.682], [10.49, 7.743, 12.159], [1.073, 9.187, 9.062], [5.54, 10.006, 11.639], [0.987, 2.714, 5.325], [4.346, 3.308, 10.376], [1.383, 4.032, 7.476], [1.86, 5.415, 5.314], [4.829, 0.07, 7.601], [1.143, 2.927, 9.936], [5.752, 2.978, 12.735], [2.594, 0.757, 6.398], [7.766, 3.491, 6.394], [4.773, 10.129, 16.487], [0.278, 0.039, 5.518], [2.464, 6.873, 5.784], [5.552, 8.318, 11.565], [0.528, 1.597, 7.707], [0.227, 6.984, 10.738], [1.073, 1.298, 6.177], [7.765, 3.386, 19.966], [0.008, 1.697, 18.208], [8.867, 5.224, 19.734], [2.592, 8.664, 23.392], [1.122, 8.667, 21.998], [2.552, 6.907, 19.999], [9.093, 8.675, 21.791], [2.594, 1.662, 23.391], [8.554, 8.882, 19.66], [7.723, 0.253, 19.376], [7.611, 5.043, 18.036], [1.447, 10.415, 23.812], [10.003, 8.662, 18.329], [2.593, 5.16, 23.389], [0.01, 3.413, 22.276], [2.678, 3.183, 19.395], [7.847, 5.166, 23.376], [3.891, 6.913, 23.762], [5.256, 6.914, 22.286], [3.964, 1.561, 19.707], [3.89, 10.413, 23.767], [2.138, 8.621, 18.266], [9.852, 1.235, 14.921], [2.504, 0.27, 19.408], [9.093, 1.664, 21.794], [7.752, 6.947, 19.79], [1.125, 5.163, 21.993], [5.254, 10.414, 22.288], [3.658, 5.158, 19.608], [5.371, 1.701, 18.222], [4.913, 10.267, 20.179], [2.316, 3.118, 12.519], [3.839, 8.668, 21.806], [3.596, 2.629, 16.019], [10.302, 6.8, 20.199], [5.078, 3.443, 20.172], [8.366, 3.605, 15.353], [6.369, 8.665, 21.992], [5.257, 3.413, 22.286], [0.991, 3.647, 18.343], [0.561, 6.943, 16.388], [6.371, 1.662, 21.999], [5.111, 5.081, 18.188], [0.012, 6.914, 22.274], [3.73, 8.568, 19.597], [9.144, 6.918, 23.744], [6.7, 10.412, 23.811], [7.846, 8.666, 23.378], [9.097, 5.166, 21.791], [6.4, 6.824, 18.256], [1.446, 3.414, 23.812], [9.142, 10.417, 23.754], [3.843, 1.661, 21.805], [6.892, 8.83, 18.313], [0.88, 10.239, 18.36], [3.186, 8.129, 15.354], [7.848, 1.663, 23.382], [0.008, 10.417, 22.279], [3.891, 3.41, 23.762], [6.677, 0.25, 17.379], [9.022, 1.737, 19.652], [6.371, 5.166, 21.992], [6.702, 3.418, 23.807], [1.449, 6.912, 23.807], [5.069, 6.954, 20.062], [9.141, 3.416, 23.747], [0.994, 6.973, 18.547], [3.843, 5.16, 21.805], [6.369, 3.462, 18.522], [1.125, 1.665, 21.997], [6.702, 6.916, 23.805], [7.712, 9.747, 15.94], [0.277, 3.569, 16.455], [1.391, 7.295, 14.544], [7.991, 2.04, 17.646], [1.139, 0.041, 16.441], [2.188, 5.302, 18.158], [10.166, 10.463, 20.159], [8.807, 3.106, 12.6], [6.784, 2.896, 10.277], [4.133, 1.384, 14.809], [2.054, 0.763, 14.119], [0.249, 3.794, 12.354], [0.653, 5.486, 11.096], [8.232, 7.826, 14.13], [6.392, 1.552, 15.484], [7.74, 7.039, 16.538], [9.33, 5.36, 15.962], [7.525, 1.821, 13.741], [8.806, 1.317, 10.102], [9.357, 8.818, 13.125], [5.576, 5.342, 11.433], [2.514, 1.586, 11.217], [10.336, 3.528, 20.086], [9.406, 2.313, 16.373]]}, "structure_after_r2SCAN": {"cell_angstrom": [10.5, 10.5, 29.0], "elements": "O O Si O Si O Si O O O O Si O Si O O Si O O O O O O Si O O O O Si O O O Si Si Si O O Si O O Si O Si O O Si Si O O Si O Si Si O Si Si O O O O O O O O O O O Si O O Si Si O O Hf Hf O O O Hf Hf O O O O Hf Hf O Hf O Hf Hf O O O O O O O Hf Hf O O O O O O O O O Hf Hf O O O Hf Hf O O Hf O Hf O O O O Hf O Hf Hf O Hf Hf O O O O O Hf O Hf O O O O Ce O O O O O O Ce O Ce O O O O Ce Ce O Ga O Ce O Ga", "tags": "00001100111011010101000000110000100001011011001110101111010001100100101011122122111212212221211121221111211112211212122221222111222112221212122111111111111111111111111", "positions_angstrom": [[2.664, 7.051, 7.404], [5.564, 3.476, 7.876], [6.219, 0.589, 6.905], [2.446, 10.055, 8.815], [5.732, 3.656, 11.22], [6.052, -0.037, 12.967], [6.163, 3.412, 6.375], [1.375, 8.033, 5.371], [6.498, 0.161, 10.373], [7.042, 6.731, 10.039], [8.944, 10.105, 12.113], [8.824, 4.387, 7.193], [0.191, 5.176, 13.726], [4.801, 7.909, 15.815], [7.292, 1.156, 8.018], [0.77, 8.936, 13.889], [5.41, 6.345, 5.882], [4.278, 6.941, 9.79], [6.736, 7.254, 5.572], [0.152, 9.884, 10.072], [0.376, 8.959, 7.623], [8.032, 5.595, 7.873], [9.531, 3.603, 8.433], [0.558, 3.048, 8.455], [3.46, 4.846, 8.454], [6.916, 9.828, 6.171], [6.038, 7.616, 14.79], [4.972, 7.059, 17.219], [0.179, 8.973, 6.024], [4.008, 6.889, 5.187], [3.392, 2.081, 8.476], [5.607, 4.732, 5.558], [1.163, -0.1, 14.522], [7.649, 8.38, 6.363], [3.836, 6.4, 8.331], [9.908, 4.815, 6.052], [5.872, 1.86, 5.908], [9.849, 0.402, 11.02], [5.21, 6.528, 7.48], [1.531, 7.759, 9.723], [7.629, 7.854, 15.11], [7.77, 8.082, 7.973], [5.608, 6.821, 10.736], [9.554, 7.027, 9.568], [9.162, 8.438, 5.725], [3.307, 0.58, 7.853], [8.119, 6.836, 8.885], [0.434, 1.263, 11.846], [10.661, 4.735, 17.743], [0.934, 4.253, 5.947], [4.05, -0.063, 11.238], [4.21, 3.451, 8.739], [7.315, 1.383, 9.659], [10.689, 7.462, 11.963], [1.124, 9.161, 9.021], [5.565, 9.913, 11.538], [0.987, 2.714, 5.325], [4.368, 3.317, 10.361], [1.383, 4.032, 7.476], [1.86, 5.415, 5.314], [4.829, 0.07, 7.601], [1.141, 2.789, 9.921], [5.692, 2.89, 12.622], [2.594, 0.757, 6.398], [7.766, 3.491, 6.394], [5.028, 9.45, 16.375], [0.278, 0.039, 5.518], [2.464, 6.873, 5.784], [5.614, 8.246, 11.535], [0.528, 1.597, 7.707], [0.38, 6.871, 10.471], [1.073, 1.298, 6.177], [8.218, 2.784, 19.491], [0.306, 1.088, 17.629], [9.374, 4.567, 19.266], [3.084, 8.073, 22.917], [1.613, 8.076, 21.523], [3.015, 6.31, 19.532], [9.584, 8.084, 21.316], [3.086, 1.071, 22.916], [9.067, 8.193, 19.258], [8.157, -0.422, 19.142], [8.101, 4.416, 17.55], [1.938, 9.824, 23.337], [10.438, 8.09, 17.816], [3.085, 4.569, 22.914], [0.501, 2.822, 21.801], [3.029, 2.811, 19.327], [8.338, 4.575, 22.901], [4.383, 6.322, 23.286], [5.748, 6.324, 21.811], [4.236, 1.102, 19.268], [4.381, 9.822, 23.292], [2.61, 8.125, 17.9], [10.249, 0.642, 14.664], [2.721, -0.037, 18.951], [9.584, 1.074, 21.319], [8.24, 6.263, 19.346], [1.616, 4.572, 21.518], [5.745, 9.823, 21.813], [4.108, 4.57, 19.164], [5.633, 1.134, 17.787], [5.271, 9.715, 19.601], [2.126, 3.259, 12.52], [4.33, 8.077, 21.331], [3.025, 2.034, 16.748], [10.764, 6.273, 19.719], [5.562, 2.858, 19.7], [8.545, 2.957, 15.134], [6.86, 8.074, 21.517], [5.749, 2.822, 21.81], [1.58, 3.022, 17.772], [0.966, 6.399, 15.925], [6.862, 1.072, 21.524], [5.57, 4.436, 17.711], [0.503, 6.324, 21.799], [4.259, 7.92, 19.137], [9.635, 6.327, 23.269], [7.192, 9.821, 23.335], [8.337, 8.075, 22.902], [9.588, 4.575, 21.316], [6.841, 6.138, 17.84], [1.938, 2.824, 23.337], [9.633, 9.826, 23.279], [4.334, 1.07, 21.33], [7.239, 8.147, 18.106], [1.299, 9.689, 17.884], [3.454, 7.605, 14.971], [8.339, 1.072, 22.907], [0.5, 9.826, 21.804], [4.382, 2.819, 23.286], [6.95, -0.467, 17.41], [9.462, 1.133, 19.213], [6.862, 4.575, 21.516], [7.193, 2.827, 23.332], [1.94, 6.321, 23.332], [5.541, 6.333, 19.616], [9.632, 2.825, 23.272], [1.484, 6.396, 18.086], [4.334, 4.569, 21.33], [6.811, 2.824, 18.034], [1.616, 1.074, 21.522], [7.194, 6.325, 23.33], [7.831, 9.346, 15.769], [0.519, 3.079, 15.961], [1.652, 6.768, 14.064], [8.252, 1.315, 17.292], [1.822, -0.44, 15.965], [2.675, 4.73, 17.652], [10.635, 9.864, 19.677], [8.616, 2.979, 12.393], [6.826, 2.865, 10.223], [4.128, 0.93, 15.418], [2.453, 0.574, 13.787], [0.053, 3.661, 11.88], [0.719, 5.338, 10.664], [8.557, 7.63, 13.825], [6.077, 1.522, 15.281], [7.95, 6.552, 16.088], [9.622, 4.793, 15.645], [7.358, 1.722, 13.549], [8.871, 1.287, 10.096], [9.683, 8.665, 12.906], [5.63, 5.304, 11.428], [2.711, 1.585, 11.568], [10.802, 2.87, 19.577], [9.707, 1.71, 16.031]]}, "run_times": ["melt and quench of 2 cells with the learned potential PET-MAD, 64 runs (167 atoms): 2,063 to 5,001 s each on 4 vCPUs (AMD EPYC, Intel Xeon).", "r²SCAN relaxation, 128 runs (167 atoms): 434 to 13,799 s each on 16 vCPUs (AMD EPYC, Intel Xeon).", "HSE06 single point, 4 runs (167 atoms): 563 to 1,136 s each on 16 vCPUs (AMD EPYC, Intel Xeon)."]}